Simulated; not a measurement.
{"formula": "K2OsO2Cl4", "space_group": "I4/mmm", "property": "orbital make-up of the electronic states", "method": {"name": "r²SCAN, with Löwdin's projections of the states", "program": "our DFT code", "known_error": "In our tests on 61 crystals, our DFT code and VASP agreed within 0.05 eV on a centre and 1 point on a share nine times in ten, but another choice of orbitals often changes a share by 10 to 60% of itself, and typically moves a centre by 0.1 eV, or by 0.3 for an early metal's d and 0.7 for a metal's p."}, "notes": ["Our DFT code projects the states on free atoms' orbitals, made orthogonal by Löwdin's method, and our own script averages over energy, so counts and shares are approximate.", "A shell's centre is the mean energy of the middle 80% of its filled states, over all its element's atoms, and its marks are the means around their 10% and 90% points. Its count includes its share of the bonds, so a formally empty shell has one too.", "What a shell has below the lowest energy that is counted, as in the 2s bands of N, O and F, is left out, so its count can be short.", "Energies are from the valence-band top, and states are counted down to −12 eV, or −17 for K 3p. A shell may have gaps between its marks, so its centre is a mean and needn't be a level. Weight in a distant band can pull a mark far out, and the centre too.", "The shares of the highest filled and the lowest empty state are means over any states that are degenerate with them. Those within 0.3 eV can differ, since a flatter band nearby can outweigh that state.", "The rest of the states lies in shells that aren't named, such as most elements' outer s, or in no orbital, as between the atoms. Most metals' empty p shells aren't projected on, so their neighbours' counts and shares take in part of that weight.", "These states are calculated without spin–orbit coupling, which would split Os 5d.", "The remaining notes are on the crystal's structure and ground state.", "The gap in r²SCAN is typically 20 to 30% too narrow, by our tests."], "structure": {"cell": {"a": 7.043, "c": 8.599}, "sites": [["K", "4d", 0, 0.5, 0.25], ["Os", "2a", 0, 0, 0], ["O", "4e", 0, 0, 0.2016], ["Cl", "8h", 0.2411, 0.2411, 0]], "relaxed_in": "r²SCAN", "starting_structure": "a measured one from the Crystallography Open Database"}, "values": {"filled_shells": {"K 3p": {"electrons_per_atom": 6.0, "centre_eV": -12.3, "lower_mark_eV": -12.3, "upper_mark_eV": -12.3}, "Os 5d": {"electrons_per_atom": 5.4, "centre_eV": -4.21, "lower_mark_eV": -5.7, "upper_mark_eV": -0.3}, "O 2p": {"electrons_per_atom": 4.6, "centre_eV": -3.1, "lower_mark_eV": -5.7, "upper_mark_eV": -1.5}, "Cl 3p": {"electrons_per_atom": 5.5, "centre_eV": -2.39, "lower_mark_eV": -4.5, "upper_mark_eV": -1.3}}, "shares_within_0.3_eV_of_the_valence_band_top_percent": {"Os 5d": 55, "Cl 3p": 43, "the rest": 2}, "shares_within_0.3_eV_of_the_conduction_band_bottom_percent": {"O 2p": 48, "Os 5d": 47, "Cl 3p": 2, "the rest": 3}, "shares_of_the_highest_filled_state_percent": {"Os 5d": 53, "Cl 3p": 46, "the rest": 1}, "shares_of_the_lowest_empty_state_percent": {"O 2p": 50, "Os 5d": 47, "the rest": 4}}, "ground_state": {"method": "r²SCAN", "program": "our DFT code", "energy_above_hull_meV_per_atom": 14, "magnetic_order": "none"}, "notes_on_the_results": {"notes": ["The highest energy at which K 3p holds most of the states is −12.19 eV, and the next band begins 6.10 eV above that."]}, "run_times": {"this_property": ["Our DFT code, r²SCAN single point with density of states (9 atoms, 5×5×5 k-mesh, 11×11×11 k-mesh for the density of states): 9 s on 16 vCPUs (AMD EPYC)."]}}